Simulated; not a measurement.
{"formula": "RbNi2F6", "space_group": "Fd-3m", "property": "Bader charges", "method": {"name": "r²SCAN+U (U = 2.4 eV on Ni), with Bader's analysis of the density", "program": "our DFT code", "known_error": "In our tests on over 100 crystals, our DFT code's and VASP's mean charges of an element differed by 0.01 e in the median, and by about 0.3 e at most, in perchlorates, where our DFT code's match a calculation with all the electrons."}, "notes": ["A Bader charge is not an oxidation state: in a salt it's usually smaller, and in an alloy it also counts how the atoms share the space.", "Our own script averages the atoms' charges, and gives any maximum of the density on a bond between two like atoms of a non-metal or metalloid to those atoms.", "Electrons between the atoms, as in an electride, count as an atom's unless the density has a maximum there.", "The remaining notes are on the crystal's structure and ground state.", "r²SCAN+U can choose the wrong magnetic order, or give one to a crystal that really has none."], "caution": "The crystal's structure or ground state is in some doubt; see the notes after the results.", "values": {"mean_charges_e": {"Rb": 0.94, "Ni": 1.63, "F": -0.7}, "mean_basin_volumes_Å3": {"Rb": 29.1, "Ni": 7.7, "F": 13.8}}, "structure": {"origin_choice": 2, "cell": {"a": 10.067}, "sites": [["Rb", "8a", 0.125, 0.125, 0.125], ["Ni", "16d", 0.5, 0.5, 0.5], ["F", "48f", 0.4288, 0.125, 0.125]], "relaxed_in": "r²SCAN+U (U = 2.4 eV on Ni)", "starting_structure": "a calculated one from the Materials Project"}, "ground_state": {"method": "r²SCAN+U", "program": "our DFT code", "energy_above_hull_meV_per_atom": 21, "magnetic_order": "ferromagnetic"}, "notes_on_the_results": {"notes": ["The remaining notes are on the crystal's structure and ground state.", "The crystal's relaxation began in space group Imma with 18 atoms in the primitive cell, and ended within 0.03 Å of the higher symmetry of space group Fd-3m.", "The gap depends on the magnetic order: on the k-points of the final runs in r²SCAN+U, an order with opposed spins at +19.8 meV per Ni has a gap of about 0.5 eV, where the given order has none.", "The crystal comes out as a metal with its U, which suits insulators: a U favours moments, and an order of charges or orbitals that would open a gap can be missed."]}, "run_times": {"this_property": ["Our DFT code, r²SCAN+U single point with Bader charges (18 atoms, 7×7×7 k-mesh, spin-polarised): 50 s on 16 vCPUs (AMD EPYC)."]}}